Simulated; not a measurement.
{"formula": "Pb6Bi2Se2S7", "space_group": "R-3m", "property": "electric field gradients and quadrupole couplings", "method": {"name": "r²SCAN+rVV10", "program": "dft", "known_error": "In our tests on 74 crystals, 83 quadrupole couplings of various elements lay typically 10% from the measured ones, and within 25% four times in five, though small ones can be far off."}, "notes": ["The gradients are for atoms at rest. Vzz is the tensor's principal value of largest size. A coupling is the size of eQVzz/h, for the isotope's tabulated quadrupole moment Q (Stone, IAEA, INDC(NDS)-0833, 2021, and for Bi arXiv:2503.19488). A site's number counts its element's sites in the structure's order. The gradients are calculated with harder PAW data than usual, which can change the gradients at elements other than Bi by about a tenth.", "Spin–orbit coupling is left out, which can move the gradients at and beside Pb and Bi. In our tests it moved some heavy elements' by next to nothing, and Bi's in Bi₂Se₃ by over half.", "The remaining notes are on the crystal's structure and ground state.", "The ground state's two gaps alone don't show whether spin–orbit coupling has inverted the bands.", "Without spin–orbit coupling, the gap in r²SCAN+rVV10 of a compound of Pb, Bi or Po can be far wider than the real one, as it is in PbTe and Bi₂Te₃.", "With spin–orbit coupling a gap in r²SCAN+rVV10 is usually too narrow, unless the bands are inverted, so it needn't be nearer the real one than the gap without."], "values": {"sites": {"Pb1": {"Vzz_1e21_V_per_m2": -0.4, "asymmetry": 0.0}, "Pb2": {"Vzz_1e21_V_per_m2": -0.46, "asymmetry": 0.0}, "Pb3": {"Vzz_1e21_V_per_m2": -0.37, "asymmetry": 0.0}, "Bi": {"Vzz_1e21_V_per_m2": -0.16, "asymmetry": 0.0, "Vzz_axis": "along c", "isotope": "209Bi", "quadrupole_coupling_size_MHz": 1.64, "highest_NQR_line_MHz": 0.273}, "Se": {"Vzz_1e21_V_per_m2": -4.79, "asymmetry": 0.0}, "S1": {"Vzz_1e21_V_per_m2": 0.36, "asymmetry": 0.0, "isotope": "33S", "quadrupole_coupling_size_MHz": 0.611, "highest_NQR_line_MHz": 0.306}, "S2": {"Vzz_1e21_V_per_m2": 1.04, "asymmetry": 0.0, "isotope": "33S", "quadrupole_coupling_size_MHz": 1.75, "highest_NQR_line_MHz": 0.873}, "S3": {"Vzz_1e21_V_per_m2": 0.38, "asymmetry": 0.0, "isotope": "33S", "quadrupole_coupling_size_MHz": 0.643, "highest_NQR_line_MHz": 0.321}, "S4": {"Vzz_1e21_V_per_m2": 0.47, "asymmetry": 0.0, "isotope": "33S", "quadrupole_coupling_size_MHz": 0.787, "highest_NQR_line_MHz": 0.393}}}, "structure": {"cell": {"a": 4.166, "c": 90.739}, "sites": [["Pb", "6c", 0, 0, 0.0572], ["Pb", "6c", 0, 0, 0.2378], ["Pb", "6c", 0, 0, 0.3524], ["Bi", "6c", 0, 0, 0.4676], ["Se", "6c", 0, 0, 0.1821], ["S", "3a", 0, 0, 0], ["S", "6c", 0, 0, 0.1144], ["S", "6c", 0, 0, 0.2952], ["S", "6c", 0, 0, 0.4096]], "relaxed_in": "r²SCAN+rVV10", "starting_structure": "a guess, made by putting other elements into another crystal's structure, and relaxing or resizing it with learned potentials"}, "ground_state": {"method": "r²SCAN+rVV10", "program": "dft", "energy_above_hull_meV_per_atom": 4, "magnetic_order": "none"}, "notes_on_the_results": {"notes": ["By Löwdin's projections, Bi's p orbital along the axis of Vzz holds 0.76 electrons, and the two across it 0.76 each on average. These counts move charge from anions to cations, so they compare only between sites with like neighbours, and to about 0.03 electron. In our tests an imbalance of under 0.2 electron followed the gradient poorly."]}, "run_times": {"this_property": ["r²SCAN+rVV10 single point with electric field gradients (17 atoms, 100 k-points, 800 eV cutoff): 3.1 min on 4 vCPUs (Intel Xeon).", "r²SCAN+rVV10 single point (17 atoms, 100 k-points): 80 s on 4 vCPUs (Intel Xeon).", "Together these used 18 vCPU-minutes."]}}